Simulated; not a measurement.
{"material": "amorphous Si₇₈Ge₂₂ oxide", "family": "silicate glasses and oxynitrides", "design": {"base": "Si", "second": "Ge", "second_percent": 22, "third": null, "third_percent": 0, "fourth": null, "fourth_percent": 0, "nitrogen": 0}, "nominal_atomic_percent": {"Ge": 7.33, "O": 66.67, "Si": 26.0}, "method": "One cell of this glass, which learned potentials quenched from the melt and DFT then relaxed. One cell's values scatter about the glass's. Springs kept the hot anions from pairing. So fast a quench leaves more disorder than a real glass has, and the composition may really crystallise or unmix. VASP then calculated the cells in r²SCAN+rVV10 at one k-point, without spin. A cell counts as relaxed if no force is over 0.15 eV/Å. A learned potential proposes how the ions follow a strain or a field, and directions in which it slides are pinned. That can leave one cell's modulus a fifth too high. The moduli are Voigt's averages, an upper bound. Neighbours are counted within 1.32 times the cation's usual distance to its three nearest anions, and their means are over the cations. The mean bond length averages each kind of bond's median. The formation energy is from the elements' crystals and molecules, whose runs had their own cutoff and k-meshes, with no correction. The electrons' responses are plain r²SCAN's. The spectrum is of independent electrons on a finer mesh, with the empty bands raised by HSE06's shift. Tauc's line is fitted where α is 30,000 to 100,000 per cm, and no gap is given where it ends well below the cells' lowest transitions. The index is at 633 nm, from ε∞ in a finite field, with that spectrum's dispersion.", "check_against_measurements": {"summary": "Against measurements on dense films and bulk glasses of oxides and oxynitrides, this method's mean error, and its root-mean-square error in a change, were: density 1% low and 5% (45 cases); Young's modulus 18% low and 21% (29 cases); index 1% high and 3% (34 cases); dielectric constant κ 3% low and 37% (76 cases); Tauc gap 13% low and 23% (31 cases, and 1 with no value). Over amorphous materials of all sorts, they were 1% high and 2% for 50 bond lengths, and 1% high and 13% for 53 coordination numbers. No formation energy or thermal conductivity was compared.", "properties": {"density": {"bar": "met", "least_change_taken_as_resolved": "12%"}, "Young's modulus": {"bar": "missed, with an error in a change of 21% (23% among films), against a bar of 11% and 64% for predicting no change", "least_change_taken_as_resolved": "26%"}, "refractive index": {"bar": "missed, with an error in a change of 4.1% among films, against a bar of 3.5% and 19% for predicting no change", "least_change_taken_as_resolved": "7%"}, "dielectric constant κ": {"bar": "missed, with an error in a change of 37% (45% among films), against a bar of 15% and 90% for predicting no change", "least_change_taken_as_resolved": "57%"}, "Tauc gap": {"bar": "missed, with an error in a change of 23%, against a bar of 9% and 39% for predicting no change", "least_change_taken_as_resolved": "26%"}, "mean bond length": {"bar": "missed, with an error in a change of 2.7% among films, against a bar of 2% and 22% for predicting no change", "least_change_taken_as_resolved": "4%"}, "mean coordination number": {"bar": "missed, with an error in a change of 13% (15% among films), against a bar of 10% and 69% for predicting no change", "least_change_taken_as_resolved": "17%"}}}, "atoms_in_the_cell": {"Ge": 8, "O": 68, "Si": 26}, "density_g_per_cm3": 2.611, "youngs_modulus_gpa": 61.523, "mean_coordination": 4.0, "mean_bond_length_angstrom": 1.649, "formation_energy_ev_per_atom": -2.693, "bulk_modulus_gpa": 43.919, "shear_modulus_gpa": 24.288, "failures": [], "structure_from_the_learned_potential": {"cubic_cell_side_angstrom": 11.525, "positions_angstrom": {"Ge": [[4.315, 3.696, 6.943], [4.36, 4.948, 9.825], [9.315, 1.874, 3.636], [7.499, 4.086, 6.806], [6.797, 6.645, 8.484], [4.609, 3.18, 0.804], [9.885, 4.525, 9.886], [2.25, 5.943, 6.622]], "O": [[1.712, 1.898, 2.186], [3.778, 11.009, 0.756], [6.013, 2.61, 1.651], [4.96, 0.337, 6.052], [10.228, 4.669, 8.145], [3.592, 3.785, 2.096], [4.274, 3.631, 8.676], [2.754, 9.508, 5.255], [0.856, 1.676, 4.637], [3.386, 9.342, 2.747], [1.28, 9.203, 10.01], [1.065, 8.355, 3.645], [7.552, 7.821, 0.439], [5.381, 8.966, 1.088], [8.282, 6.366, 3.226], [10.456, 7.129, 4.554], [1.347, 4.836, 7.651], [2.983, 8.465, 0.296], [7.557, 0.278, 6.233], [0.502, 8.917, 1.008], [6.853, 9.936, 10.532], [10.358, 1.189, 10.047], [1.328, 10.92, 3.316], [9.088, 5.728, 10.868], [9.241, 0.376, 2.797], [6.123, 9.601, 5.676], [9.704, 1.341, 5.222], [7.528, 10.385, 1.463], [6.157, 10.696, 8.124], [8.795, 3.198, 10.223], [0.143, 2.436, 8.059], [2.433, 9.987, 7.786], [6.175, 4.647, 3.398], [8.486, 2.7, 7.087], [7.744, 0.786, 9.525], [1.008, 6.772, 11.202], [6.164, 6.998, 4.634], [7.824, 2.705, 3.553], [2.732, 11.487, 9.962], [5.951, 3.386, 6.475], [5.281, 0.452, 10.273], [5.357, 2.204, 4.172], [6.88, 7.572, 7.036], [8.534, 1.163, 0.428], [10.548, 3.064, 3.333], [1.358, 4.411, 1.0], [3.636, 2.004, 11.477], [0.521, 11.377, 8.659], [0.558, 8.563, 6.224], [3.457, 2.453, 6.089], [3.273, 0.78, 4.073], [0.035, 4.435, 10.391], [2.722, 7.515, 7.221], [5.216, 4.406, 11.243], [10.024, 10.52, 0.759], [7.445, 5.027, 8.273], [9.82, 0.526, 7.608], [7.887, 5.084, 5.436], [8.277, 8.482, 4.768], [9.95, 8.156, 11.214], [1.393, 4.031, 3.622], [5.189, 6.386, 9.199], [1.294, 6.246, 5.209], [2.698, 5.118, 10.304], [3.804, 5.231, 6.313], [7.945, 7.545, 9.426], [11.312, 3.816, 5.822], [9.738, 8.44, 2.396]], "Si": [[6.306, 3.034, 3.193], [1.75, 10.498, 9.155], [3.848, 0.469, 10.999], [8.827, 1.204, 6.55], [8.842, 1.594, 10.425], [2.117, 8.921, 6.636], [4.294, 1.446, 5.107], [7.093, 5.736, 4.153], [2.141, 9.565, 3.737], [8.803, 11.386, 1.347], [6.858, 8.174, 5.535], [1.769, 0.936, 3.519], [11.005, 1.038, 8.572], [6.532, 11.226, 9.603], [1.287, 5.182, 11.099], [11.52, 3.931, 7.432], [3.864, 9.458, 1.223], [0.42, 7.578, 4.91], [6.205, 10.976, 6.529], [8.635, 7.282, 10.868], [10.42, 8.979, 1.016], [9.183, 7.639, 3.696], [0.25, 3.173, 4.415], [1.441, 8.317, 11.36], [6.831, 9.279, 0.495], [1.989, 3.531, 2.192]]}}, "structure_relaxed_by_dft": {"cubic_cell_side_angstrom": 11.513, "positions_angstrom": {"Ge": [[4.319, 3.691, 6.926], [4.365, 4.936, 9.813], [9.312, 1.877, 3.641], [7.504, 4.088, 6.792], [6.793, 6.648, 8.468], [4.615, 3.177, 0.806], [9.87, 4.524, 9.868], [2.25, 5.933, 6.619]], "O": [[1.712, 1.896, 2.183], [3.79, 11.008, 0.773], [6.013, 2.585, 1.654], [4.937, 0.34, 6.066], [10.213, 4.677, 8.127], [3.597, 3.784, 2.096], [4.277, 3.617, 8.663], [2.739, 9.51, 5.251], [0.855, 1.675, 4.634], [3.37, 9.323, 2.742], [1.253, 9.186, 9.989], [1.057, 8.337, 3.649], [7.547, 7.807, 0.438], [5.381, 8.958, 1.103], [8.269, 6.357, 3.204], [10.433, 7.117, 4.553], [1.355, 4.821, 7.653], [2.99, 8.475, 0.271], [7.537, 0.288, 6.217], [0.519, 8.906, 1.013], [6.851, 9.929, 10.53], [10.339, 1.189, 10.043], [1.309, 10.904, 3.306], [9.086, 5.734, 10.851], [9.242, 0.377, 2.805], [6.109, 9.598, 5.659], [9.703, 1.338, 5.224], [7.537, 10.365, 1.474], [6.158, 10.673, 8.116], [8.775, 3.201, 10.21], [0.125, 2.433, 8.052], [2.44, 9.979, 7.785], [6.163, 4.633, 3.395], [8.485, 2.698, 7.088], [7.724, 0.792, 9.521], [1.013, 6.76, 11.184], [6.148, 6.991, 4.614], [7.818, 2.702, 3.577], [2.709, 11.465, 9.978], [5.954, 3.391, 6.446], [5.262, 0.447, 10.253], [5.349, 2.183, 4.169], [6.868, 7.57, 7.016], [8.524, 1.166, 0.438], [10.541, 3.068, 3.328], [1.351, 4.4, 0.999], [3.629, 2.011, 11.459], [0.517, 11.363, 8.646], [0.557, 8.545, 6.229], [3.444, 2.455, 6.072], [3.264, 0.763, 4.064], [0.036, 4.423, 10.369], [2.721, 7.507, 7.221], [5.233, 4.395, 11.229], [10.032, 10.522, 0.761], [7.44, 5.025, 8.266], [9.793, 0.514, 7.611], [7.889, 5.096, 5.425], [8.259, 8.474, 4.746], [9.944, 8.167, 11.196], [1.405, 4.031, 3.624], [5.184, 6.383, 9.186], [1.283, 6.227, 5.21], [2.703, 5.1, 10.297], [3.81, 5.233, 6.303], [7.946, 7.55, 9.405], [11.299, 3.818, 5.816], [9.732, 8.437, 2.388]], "Si": [[6.299, 3.02, 3.197], [1.741, 10.484, 9.149], [3.837, 0.472, 10.995], [8.815, 1.2, 6.545], [8.822, 1.598, 10.421], [2.117, 8.913, 6.636], [4.279, 1.437, 5.101], [7.082, 5.73, 4.138], [2.127, 9.55, 3.731], [8.804, 11.376, 1.354], [6.84, 8.169, 5.514], [1.76, 0.93, 3.511], [10.982, 1.033, 8.567], [6.521, 11.212, 9.594], [1.287, 5.168, 11.084], [11.506, 3.929, 7.426], [3.864, 9.45, 1.223], [0.41, 7.56, 4.912], [6.191, 10.965, 6.521], [8.633, 7.286, 10.849], [10.423, 8.978, 1.016], [9.171, 7.627, 3.681], [0.256, 3.179, 4.412], [1.445, 8.305, 11.339], [6.828, 9.266, 0.504], [1.993, 3.53, 2.19]]}}, "run_times": ["melt and quench on the learned potential PET-MAD-S 1.6 (with VASP's single points, to correct its pressure), 6 runs (99 to 102 atoms): 6,815 to 11,525 s each on 4 vCPUs (AMD EPYC).", "r²SCAN+rVV10 relaxation in VASP, 6 runs (99 to 102 atoms): 469 to 2,104 s each on 16 vCPUs (AMD EPYC, Intel Xeon).", "r²SCAN response to a field in VASP, 4 runs (99 to 102 atoms): 1,469 to 5,940 s each on 16 vCPUs (AMD EPYC).", "r²SCAN response to a field in VASP (again, by damped steps, as the Born charges had missed their sum rule), 3 runs (99 to 102 atoms): 2,011 to 2,404 s each on 16 vCPUs (AMD EPYC).", "r²SCAN+rVV10 force constants in VASP, 4 runs (99 to 102 atoms): 943 to 1,245 s each on 16 vCPUs (AMD EPYC, Intel Xeon).", "r²SCAN+rVV10 elastic constants in VASP, 6 runs (99 to 102 atoms): 1,297 to 2,685 s each on 16 vCPUs (AMD EPYC, Intel Xeon).", "HSE06 levels in VASP, 4 runs (99 to 102 atoms): 192 to 416 s each on 16 vCPUs (AMD EPYC).", "r²SCAN optical spectrum in VASP, 4 runs (99 to 102 atoms): 545 to 794 s each on 16 vCPUs (AMD EPYC)."]}